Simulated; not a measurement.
{"formula": "Nb9WO25", "space_group": "C2", "property": "magnetic moments under pressure", "method": {"name": "r²SCAN+U (U = 3 eV on W), from cells of slightly less and more volume with the shape and atoms relaxed, at 0 K", "program": "dft", "known_error": "In our tests of r²SCAN on three strongly magnetic metals, the net moment's fall with pressure was within 12% of the measured one in two of them, but three times too small in YFe₂, and in 29 crystals whose d ln m/d ln V was 1 or more, another meta-GGA found no magnetic order in half, and typically differed by a factor of two in the rest."}, "notes": ["The values leave out spin–orbit coupling.", "The remaining notes are on the crystal's structure and ground state.", "r²SCAN+U can choose the wrong magnetic order, or give one to a crystal that really has none."], "caution": "The crystal's structure or ground state is in some doubt; see the notes after the results.", "structure": {"cell": {"a": 22.495, "b": 3.821, "c": 15.907, "beta": 135}, "sites": [["Nb", "2a", 0, 0, 0], ["Nb", "4c", 0.0968, 0.9741, 0.3178], ["Nb", "4c", 0.1243, 0.9631, 0.8076], ["Nb", "4c", 0.1833, 0.4779, 0.559], ["Nb", "4c", 0.2209, 0.9673, 0.1242], ["W", "2b", 0, 0.2204, 0.5], ["O", "2a", 0, 0.4793, 0], ["O", "4c", 0.0157, 0.97, 0.7371], ["O", "4c", 0.0498, 0.9763, 0.1672], ["O", "4c", 0.0573, 0.4738, 0.4832], ["O", "4c", 0.0741, 0.9672, 0.6314], ["O", "4c", 0.1111, 0.4737, 0.3633], ["O", "4c", 0.1173, 0.9721, 0.0675], ["O", "4c", 0.1486, 0.4666, 0.8076], ["O", "4c", 0.159, 0.9744, 0.5104], ["O", "4c", 0.1769, 0.9675, 0.9639], ["O", "4c", 0.213, 0.973, 0.3899], ["O", "4c", 0.2214, 0.4705, 0.7057], ["O", "4c", 0.2479, 0.9675, 0.859]], "relaxed_in": "r²SCAN+U (U = 3 eV on W)", "starting_structure": "a guess, made by putting other elements into another crystal's structure, and relaxing or resizing it with learned potentials"}, "values": {"log_moment_slope_with_log_volume": null, "hydrostatic_bulk_modulus_GPa": 162}, "ground_state": {"method": "r²SCAN+U", "program": "dft", "energy_above_hull_meV_per_atom": 0, "magnetic_order": "ferromagnetic", "kind_of_order_is_decided_in_this_method": false}, "notes_on_the_results": {"notes": ["With 2% less and more volume (steps of 0.02 in ln V), and the shape and atoms relaxed, in the same magnetic order, the pressure changes by +3.36 and −3.12 GPa, which is a bulk modulus of 162 GPa. Each 1% of volume changes a by 0.39%, b by 0.22% and c by 0.39%, and the angles too.", "The moments are too weak for a slope, at 0.038 μB per atom. From the squeezed cell to the stretched one, the integral of the spin density's size is 0.035, 0.038 and 0.040 μB per atom.", "The remaining notes are on the crystal's structure and ground state.", "The lowest calculated mixture of competing phases rests on the fitted energy of W, with which that metal's compounds are usually off by 0.1 eV for each of its atoms, and seldom by over 0.3. Alloys and other metal-rich compounds of W are left out in r²SCAN+U, and one of them might lower the mixture.", "The ground state's Fermi level lies about 0.2 eV above a gap of about 2.7 eV, with 1 electron between them for every 35 atoms. A functional without exact exchange, or a high symmetry, can spread out a carrier that the real crystal traps.", "The crystal comes out as a metal with its U, which suits insulators: a U favours moments, and an order of charges or orbitals that would open a gap can be missed."]}, "run_times": {"this_property": ["r²SCAN+U relaxation in a fixed cell, 7 runs (35 atoms, 240 k-points, spin-polarised): from 6.7 min (7 steps) to 14 min (5 steps) on 16 vCPUs (Intel Xeon), summing to 69 min."]}}